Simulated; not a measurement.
{"formula": "La3RuSn2", "space_group": "Pnma", "property": "electric field gradients and quadrupole couplings", "method": {"name": "r²SCAN", "program": "dft", "known_error": "In our tests on 74 crystals, 83 quadrupole couplings of various elements lay typically 10% from the measured ones, and within 25% four times in five, though small ones can be far off."}, "notes": ["The gradients are for atoms at rest. Vzz is the tensor's principal value of largest size. A coupling is the size of eQVzz/h, for the isotope's tabulated quadrupole moment Q (Stone, IAEA, INDC(NDS)-0833, 2021). A site's number counts its element's sites in the structure's order.", "Spin–orbit coupling is left out, which can move the gradients at and beside Sn. In our tests it moved some heavy elements' by next to nothing, and Bi's in Bi₂Se₃ by over half."], "caution": "Some of these results are doubtful; see the notes after them.", "structure": {"cell": {"a": 13.079, "b": 4.372, "c": 12.686}, "sites": [["La", "4c", 0.0499, 0.25, 0.1311], ["La", "4c", 0.2411, 0.25, 0.7901], ["La", "4c", 0.3822, 0.25, 0.0403], ["Ru", "4c", 0.1395, 0.25, 0.3704], ["Sn", "4c", 0.3117, 0.25, 0.4952], ["Sn", "4c", 0.4942, 0.25, 0.8108]], "relaxed_in": "r²SCAN", "starting_structure": "a calculated one from the Alexandria database"}, "values": {"sites": {"La1": {"Vzz_1e21_V_per_m2": 6.26, "asymmetry": 0.28, "Vzz_axis": "at 87° to its shortest bond (to Sn)", "isotope": "139La", "quadrupole_coupling_size_MHz": 31.2, "highest_NQR_line_MHz": 6.63}, "La2": {"Vzz_1e21_V_per_m2": 7.48, "asymmetry": 0.84, "Vzz_axis": "along b", "isotope": "139La", "quadrupole_coupling_size_MHz": 37.2, "highest_NQR_line_MHz": 7.38}, "La3": {"Vzz_1e21_V_per_m2": 12.5, "asymmetry": 0.02, "Vzz_axis": "towards a neighbouring Sn", "isotope": "139La", "quadrupole_coupling_size_MHz": 62.4, "highest_NQR_line_MHz": 13.4}, "Ru": {"Vzz_1e21_V_per_m2": 12.0, "asymmetry": 0.86, "isotope": "101Ru", "quadrupole_coupling_size_MHz": 134, "highest_NQR_line_MHz": 36.2}, "Sn1": {"Vzz_1e21_V_per_m2": -9.69, "asymmetry": 0.43}, "Sn2": {"Vzz_1e21_V_per_m2": -7.93, "asymmetry": 0.49}}}, "ground_state": {"method": "r²SCAN", "program": "dft", "energy_above_hull_meV_per_atom": 27, "magnetic_order": "none"}, "notes_on_the_results": {"notes": ["At Ru, Sn1 and Sn2, a coarser mesh of k-points may change the gradient by up to a quarter, or by 0.04 × 10²¹ V/m² where it is small.", "Where the asymmetry is near 1, Vzz's sign and axis say little."]}, "run_times": {"this_property": ["r²SCAN single point with electric field gradients, 2 runs (24 atoms): 49 s (126 k-points) and 70 s (264 k-points) on 16 vCPUs (Intel Xeon)."]}}